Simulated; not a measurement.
{"formula": "Ca2MnIr3", "space_group": "R-3m", "property": "Mössbauer parameters", "of": {"nucleus": "193Ir"}, "method": {"name": "r²SCAN", "program": "dft", "known_error": "These runs use the DFT code's usual PAW data, as the ground state did."}, "notes": ["The hyperfine field rests on the calculated magnetic order, leaves out its orbital and dipolar parts, which can be as large, and isn't given as a value. It has hardly been tested at this nucleus, and may be several times off.", "Spin–orbit coupling is left out, which can move the gradients at and beside Ir. In our tests it moved some heavy elements' by next to nothing, and Bi's in Bi₂Se₃ by over half.", "The gradients are those of the magnetic state, whose order, uneven filling of the orbitals or slight distortion can give a site a gradient or an asymmetry that the structure's symmetry forbids.", "A range runs over a site's atoms, which the magnetic state makes differ.", "The remaining notes are on the crystal's structure and ground state.", "r²SCAN can give a metal moments that are too large, or that the real one lacks, and can choose the wrong order."], "caution": "The crystal's structure or ground state is in some doubt; see the notes after the results.", "structure": {"cell": {"a": 5.446, "c": 12.493}, "sites": [["Ca", "6c", 0, 0, 0.3769], ["Mn", "3a", 0, 0, 0], ["Ir", "9d", 0.5, 0, 0.5]], "relaxed_in": "r²SCAN", "starting_structure": "a calculated one from the Alexandria database"}, "values": {"sites": {"Ir": {"isomer_shift_mm_per_s": {"from": 1.29, "to": 1.31}, "quadrupole_splitting_mm_per_s": {"from": -3.89, "to": -3.68}, "Vzz_1e21_V_per_m2": -23.9, "asymmetry": {"from": 0.21, "to": 0.47}, "contact_hyperfine_field_T": null}}}, "ground_state": {"method": "r²SCAN", "program": "dft", "energy_above_hull_meV_per_atom": 0, "magnetic_order": "antiferromagnetic"}, "notes_on_the_results": {"notes": ["The parameters are for atoms at rest. Velocities are for the γ ray of 73 keV. The splitting has the sign of eQVzz, for the ground level's tabulated quadrupole moment Q of +751 mb (Stone, IAEA, INDC(NDS)-0833, 2021).", "At Ir the calculation gives a contact hyperfine field of size 0.0 to 35.4 T.", "By Löwdin's projections in the DFT code, Ir's d orbitals hold 8.13 electrons, and dxy + dx²−y² − (dxz + dyz)/2 − dz² is +0.30, with z along the axis of Vzz. These counts move charge from anions to cations, so they compare only between sites with like neighbours, and to about 0.03 electron. A positive imbalance makes Vzz more positive, but uneven p orbitals, which aren't counted, often outweigh it.", "The isomer shift is against Ir metal, from the density at the nucleus by a straight line that is fitted to the measured shifts of 7 sites. So few sites make the known error itself unsure, and five of them are complex ions, which we calculated in salts of our own choice.", "The remaining notes are on the crystal's structure and ground state.", "In its magnetic order, a distortion strains the crystal by up to 0.3%, which is averaged out in the structure that is given."]}, "run_times": {"this_property": ["r²SCAN single point with electric field gradients (12 atoms, 864 k-points, spin-polarised): 56 s on 16 vCPUs (Intel Xeon).", "r²SCAN single point with electric field gradients on a coarser k-mesh as a check (12 atoms, 420 k-points, spin-polarised): 29 s on 16 vCPUs (Intel Xeon).", "r²SCAN single point (12 atoms, 512 k-points, spin-polarised): 48 s on 16 vCPUs (AMD EPYC).", "Together these used 35 vCPU-minutes."]}}